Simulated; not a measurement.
{"formula": "LiGeBO4", "space_group": "I-4", "property": "point defect", "of": {"defect": "Si on B's site"}, "method": {"name": "DD-RSH-CAM supercell at one k-point, with the atoms held where r²SCAN left them after a search in PBEsol, and corrected for its size", "program": "VASP 6.6.1, with our DFT code for the band gap and the permittivities, and pydefect 0.10.1 for the correction", "known_error": "Seventeen donors' levels were 0.19 eV from measured ones on average, but the six deeper than 0.1 eV were 0.4 off and the worst 1.7."}, "notes": ["Charges from +1 to −1 were calculated, in a supercell of 91 atoms whose images lie 10.1 Å apart. There, at one mean-value k-point, away from Γ, VASP relaxed ten defect structures with PBEsol, and then, with r²SCAN, the best at each charge that the defect held. A relaxation stops, often at its first step in the second functional, once it is predicted to gain under 4 meV more in the first or 8 meV in the second, and that gain is counted. One that runs out of steps may have up to 50 meV left. The size correction (after Kumagai and Oba) uses a static permittivity of 6.0 to 6.9 by axis.", "Only the nearest neighbours are listed, so longer bonds may be left out.", "In our tests on nine oxides of Zn, Cd or main-group metals, DD-RSH-CAM's gap was always wider than the measured one, by 0.7 eV on average. So this gap may be too wide, and levels may lie nearer one edge or both than is given.", "The remaining notes are on the crystal's structure and ground state.", "The gap in r²SCAN is typically 20 to 30% too narrow, by our tests."], "caution": "Some of these results are doubtful; see the notes after them.", "structure": {"cell": {"a": 4.496, "c": 6.909}, "sites": [["Li", "2a", 0, 0, 0], ["Ge", "2b", 0, 0, 0.5], ["B", "2c", 0, 0.5, 0.25], ["O", "8g", 0.1706, 0.287, 0.3679]], "relaxed_in": "r²SCAN", "starting_structure": "a measured one from the Crystallography Open Database"}, "values": {"host_band_gap_eV": 9.27, "stable_charges": [1, -1], "transition_levels": [{"charges": "+1/-1", "above_valence_band_eV": 7.09, "below_conduction_band_eV": 2.17}]}, "ground_state": {"method": "r²SCAN", "program": "our DFT code", "energy_above_hull_meV_per_atom": 0, "magnetic_order": "none"}, "notes_on_the_results": {"notes": ["VASP then ran DD-RSH-CAM on three of the defect's structures and on the perfect cell, with the atoms held. Those are the states that were stable in r²SCAN or might become so, and the hybrid hasn't tested any other charge. The valence-band top is the perfect cell's highest level, moved by r²SCAN's step from its k-point to the true top, and the gap of 9.3 eV is DD-RSH-CAM's by our DFT code. DD-RSH-CAM's share of exact exchange falls from 100% at short range to 35% at long range, which is the inverse of the crystal's electronic permittivity, and is half way between at 0.3 Å.", "As the Fermi level rises through the gap, the defect's charge goes from +1 to −1. (+1/−1) lies 7.09 eV above the valence-band top and 2.17 eV below the conduction-band bottom. It takes more than one electron at once (negative U), and there the charge 0 lies 0.94 eV higher.", "Counting from the valence-band top, the study from r²SCAN's energies, in HSE06's gap of 6.8 eV, has (+1/−1) at 5.13 eV. That puts (+1/−1) 1.66 eV below HSE06's conduction-band bottom.", "At a charge of +1, it has 4 O at 1.61 Å, where B had 4 O at 1.47 Å. At a charge of −1, it has 4 O at 1.65 to 1.70 Å, where B had 4 O at 1.47 Å, and one O atom has moved 1.1 Å off its site.", "At a charge of −1, DD-RSH-CAM leaves a force of 1.6 eV/Å, net of any in the perfect cell, on an atom, so that state might gain up to some tenths of an eV by relaxing."]}, "run_times": {"this_property": ["Our DFT code, r²SCAN DFPT permittivity and Born charges with their ground state (7 atoms, 5×5×5 k-mesh, further k-points of its own for the field's response): 9 s on 4 vCPUs (AMD EPYC).", "Our DFT code, RPA@r²SCAN dielectric matrix at one q-point with its ground state (7 atoms, 2×2×2 k-mesh, 627 empty bands, 150 eV screening cutoff): 9 s on 4 vCPUs (Intel Xeon).", "Our DFT code, DD-RSH-CAM single point (7 atoms, 75 k-points): 11 s on 16 vCPUs (Intel Xeon).", "Our DFT code, DD-RSH-CAM's screened stand-in single point with band energies (7 atoms, 75 k-points, bands at 3 k-points): 12 s on 16 vCPUs (AMD EPYC).", "Our DFT code, r²SCAN single point (7 atoms, 5×5×5 k-mesh): 3 s on 4 vCPUs (AMD EPYC 9R45).", "Our DFT code, HSE06 single point with band energies (7 atoms, 75 k-points, bands at 3 k-points): 15 s on 16 vCPUs (AMD EPYC).", "Our DFT code, r²SCAN single point with band energies (7 atoms, 245 k-points, bands at 4 k-points): 6 s on 4 vCPUs (AMD EPYC).", "Our DFT code, r²SCAN DFPT Γ-point phonons, permittivity and Born charges with their ground state (7 atoms, 5×5×5 k-mesh, further k-points of its own for the field's response): 13 s on 4 vCPUs (AMD EPYC 9R45).", "pydefect, finite-size charge corrections, 11 runs: 2 s each on 4 vCPUs (Intel Xeon), summing to 22 s.", "Its runs, timed or not, include those on the perfect crystal, and the semilocal search for the defect's structures."]}}